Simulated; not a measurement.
{"formula": "LuN", "space_group": "Fm-3m", "property": "relaxed structure and ground state", "method": {"name": "rVV10", "program": "VASP 6.6.1", "in_general": "The crystal is relaxed with density functional theory in VASP, a plane-wave PAW code, using rVV10, a nonlocal van der Waals functional, with spin. DFT starts from a learned potential's guess (PET-MAD or PET-OMat) where that lies near the starting structure, and from the starting structure too where the guess goes far. A few collinear magnetic orders are tried wherever a moment survives, and the relaxation keeps the starting symmetry unless such an order lowers it. All this is at 0 K, for perfectly ordered crystals, without zero-point energy, spin–orbit coupling or a Hubbard U. VASP gives the energies, forces and stresses, and our own optimiser moves the atoms and the cell, with the stress corrected for the finite cutoff."}, "values": {"volume_Å3_per_atom": 13.75, "density_g_per_cm3": 11.41, "formation_energy_eV_per_atom": -1.87, "band_gap_eV": 0.0, "magnetic_order": "none"}, "structure": {"cell": {"a": 4.792}, "sites": [["Lu", "4a", 0, 0, 0], ["N", "4b", 0.5, 0.5, 0.5]], "relaxed_in": "rVV10", "starting_structure": "a measured one from the Crystallography Open Database", "before_relaxation": {"space_group": "Fm-3m", "cell": {"a": 4.766}, "sites": [["Lu", "4a", 0, 0, 0], ["N", "4b", 0.5, 0.5, 0.5]]}}, "measured": ["Measured at an unlisted temperature: a = 4.766 Å (Wyckoff, Crystal Structures, volume 1, 1963; COD 9008670). The relaxed volume is 1.6% larger."], "notes_on_the_results": {"notes": ["Relaxed LuN: space group Fm-3m, 2 atoms in the primitive cell, 13.75 Å³ per atom, 11.41 g/cm³", "Neighbours: Lu has 6 N at 2.40 Å and 12 Lu at 3.39 Å [LuN₆ octahedron]. N has 6 Lu at 2.40 Å.", "Formation energy: −1.870 eV per atom, from hcp Lu (space group P6_3/mmc) and N₂ molecules.", "Magnetism: no moments. No lower state came from starting with parallel spins.", "Band gap (rVV10): none, as the valence and conduction bands overlap, by at least 0.03 eV. The density of states at the Fermi level, averaged over about 0.1 eV, is under 0.02 per eV per atom."]}, "run_times": {"this_calculation": ["VASP, rVV10 single point, 3 runs (2 atoms, light settings): from 11 s (6×6×6 k-mesh, spin-polarised) to 17 s (11×11×11 k-mesh, spin-polarised) on 16 vCPUs, summing to 40 s.", "The learned potential PET-OMat, finite-difference Hessian to precondition DFT's relaxation, 2 runs (2 atoms): 8 to 9 s each on 4 vCPUs (Intel Xeon).", "VASP, rVV10 relaxation, 2 runs (2 atoms, 3 steps): 36 s (12×12×12 k-mesh) and 63 s (16×16×16 k-mesh) on 16 vCPUs.", "VASP, rVV10 single point with band energies (2 atoms, 12×12×12 k-mesh, bands at 534 k-points): 43 s on 16 vCPUs (AMD EPYC).", "Together these used 50 vCPU-minutes."]}}